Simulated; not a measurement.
{"formula": "Sc5SbS4", "space_group": "Immm", "property": "band gap", "method": {"name": "HSE06, without phonons or spin–orbit coupling, but for the values that name the coupling", "program": "dft", "known_error": "In our tests HSE06 closed several narrow gaps, of up to 0.3 eV, and an optical one of 0.75 eV. A zero can also be false where the real crystal has a lower symmetry."}, "notes": ["The calculation keeps the crystal's symmetry, so it could miss a gap that needs orbitals or charges to order, or atoms to pair."], "structure": {"cell": {"a": 3.765, "b": 5.403, "c": 18.924}, "sites": [["Sc", "2a", 0, 0, 0], ["Sc", "4i", 0, 0, 0.1996], ["Sc", "4i", 0, 0, 0.3869], ["Sb", "2d", 0.5, 0, 0.5], ["S", "4j", 0.5, 0, 0.1017], ["S", "4j", 0.5, 0, 0.2947]], "relaxed_in": "r²SCAN", "starting_structure": "a calculated one from the Alexandria database"}, "values": {"band_gap_eV": 0.0, "band_gap_with_spin_orbit_eV": 0.0}, "ground_state": {"method": "r²SCAN", "program": "dft", "energy_above_hull_meV_per_atom": 77, "band_gap_eV": 0.0, "band_gap_with_spin_orbit_eV": 0.0, "magnetic_order": "none"}, "notes_on_the_results": {"notes": ["When HSE06 is made self-consistent with spin–orbit coupling, there is still no gap."]}, "run_times": {"this_property": ["HSE06 single point with band energies (10 atoms, 100 k-points, bands at 9 k-points): 3.1 min on 16 vCPUs (AMD EPYC).", "r²SCAN+SOC single point with band energies (10 atoms, 200 k-points, with a search for the band edges over many further k-points): 40 s on 16 vCPUs (AMD EPYC).", "HSE06+SOC single point with band energies (10 atoms, 100 k-points, bands at 3 k-points): 8.8 min on 32 vCPUs (AMD EPYC).", "Together these used 5.7 vCPU-hours."]}}